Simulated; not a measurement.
{"formula": "SrV4O10", "space_group": "Cm", "property": "magnetic ground state among collinear orders", "method": {"name": "r²SCAN+U (U = 1 eV on V)", "program": "dft", "known_error": "On oxides and halides with a U in our tests, it told rightly whether a magnet has a net moment or is an antiferromagnet in 158 of 184, missed measured ordered moments by 0.3 μB on average, and gave an order to 10 of 11 that really have none. Its competing phases and elements may have used one too. Put on one zero, their energies agreed within 0.13 meV per atom in nine of ten, but about one magnetic run in fifty ended in another state."}, "notes": ["The moments are spins alone, and a site's is that within a sphere whose radius is about 0.4 of its atom's shortest bond.", "A label such as V1 counts that element's sites, in the structure's order.", "A U can give moments to a compound with one d electron that really has none, as it does the metal SrVO₃, and VO₂, whose ions really pair."], "caution": "Some of these results are doubtful; see the notes after them.", "values": {"magnetic_order": "ferromagnetic", "kind_of_order_is_decided_in_this_method": false, "net_moment_μB_per_formula_unit": 2.0, "magnetisation_T": 0.12, "site_moments_μB": {"V1": 0.36, "V2": 0.21, "V3": 0.49, "V4": 0.62, "O3": -0.05, "O4": -0.13, "O6": -0.05, "O7": -0.09, "O8": -0.08}, "list_of_orders": [{"order": "parallel spins", "energy_meV_per_magnetic_atom": 0}, {"order": "spins opposed in none of the V1–V3 pairs at 3.00 Å, none of the V3–V4 pairs at 3.43 Å, none of the V1–V1 pairs at 3.70 Å, none of the V3–V3 pairs at 3.70 Å, none of the V4–V4 pairs at 3.70 Å, all of the V1–V4 pairs at 6.32 Å and all of the V3–V4 pairs at 6.45 Å", "energy_meV_per_magnetic_atom": 0.0}, {"order": "spins opposed in none of the V1–V3 pairs at 3.00 Å, all of the V3–V4 pairs at 3.43 Å, none of the V1–V1 pairs at 3.70 Å, none of the V3–V3 pairs at 3.70 Å, none of the V4–V4 pairs at 3.70 Å, none of the V1–V4 pairs at 6.32 Å and none of the V3–V4 pairs at 6.45 Å", "energy_meV_per_magnetic_atom": 1.1}]}, "structure": {"cell": {"a": 11.649, "b": 3.704, "c": 8.92, "beta": 91.67}, "sites": [["Sr", "2a", 0, 0, 0], ["V", "2a", 0.1714, 0, 0.3622], ["V", "2a", 0.3431, 0, 0.6866], ["V", "2a", 0.469, 0, 0.3654], ["V", "2a", 0.6398, 0, 0.6846], ["O", "2a", 0.0046, 0, 0.393], ["O", "2a", 0.1725, 0, 0.6438], ["O", "2a", 0.174, 0, 0.182], ["O", "2a", 0.3207, 0, 0.4213], ["O", "2a", 0.3701, 0, 0.8678], ["O", "2a", 0.46, 0, 0.1795], ["O", "2a", 0.4824, 0, 0.6198], ["O", "2a", 0.6148, 0, 0.8653], ["O", "2a", 0.6404, 0, 0.4143], ["O", "2a", 0.8072, 0, 0.6662]], "relaxed_in": "r²SCAN+U (U = 1 eV on V)", "starting_structure": "a calculated one from the Materials Project"}, "ground_state": {"method": "r²SCAN+U", "program": "dft", "energy_above_hull_meV_per_atom": 19}, "notes_on_the_results": {"notes": ["By their coarse meshes of k-points, the list's energies can be several meV off.", "The crystal lies 19 meV per atom above another structure of this formula, one from the Materials Project in space group P-1.", "The magnetic order is undecided, since the lowest states are too close to rank with confidence. One of them has opposed spins and no net moment, and the values are for another. The pairs that O bridges at over 140° are V–O–V at 3.46 Å (142 to 147°) and 3.70 Å (144 to 153°).", "This is the lowest state found from 24 collinear starts. The list's distances and energies, per magnetic atom, are from rougher runs with fewer k-points, on the structure relaxed from parallel spins. With the full k-points, and relaxed only where that promised a gain, the best other state lies within 0.1 meV per magnetic atom of it. In the rougher runs, an opposed order at +3.7 meV per magnetic atom has a gap in r²SCAN+U that is 0.30 eV wider than parallel spins'. The list leaves out further states, from +1.1 up. The atoms that count as magnetic here are 3/4 of the V.", "The electrons with a U may settle in several states, and this is the lowest that a search found in this cell."]}}